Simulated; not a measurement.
{"series": "Ions by the loss of Br from MCl2Br2, in the gas", "what_changes": "the central atom, M", "about": "These values are gathered from the members' own records, and the series may have further members that aren't given here. A pair of members is compared in the methods that have both. The methods disagree on it if two put it in opposite orders, each by more than any stated margin, and it's otherwise too close to tell if one is within that margin. Signs are counted likewise. A percentage is null where the mean size is within the margin. Agreement between methods doesn't show that they're right.", "quantities": [{"quantity": "the threshold at 0 K of dissociative attachment, with the electron on what is lost, in eV", "methods_and_checks": ["A threshold is the least energy that an electron has to bring for the parts at rest, with no barrier or resonance calculated, and a negative one means that the step gives out energy. Single points in PySCF, in a triple-zeta basis with diffuse functions (quadruple zeta for CCSD(T)), on ωB97X-D3(BJ) structures, with a shared spin–orbit shift and, unless the value is vertical, zero-point energy. A member may never have been made. Each ion has the lowest form that any start reached. Other isomers weren't searched for, and may lie lower. Thresholds of attachment aren't checked against measurements."], "members": [{"member": "e⁻ + TiCl2Br2 → TiCl2Br + Br⁻", "note": "ωB97M-V is 0.44 eV from CCSD(T) for this value, so the main value is unsure. CCSD(T) is unsure, since its triples move it by 0.71 eV for this value.", "ωB97M-V": -0.39, "PBE0-D3(BJ)": -0.12, "r²SCAN-D4": 0.19, "B2GP-PLYP-D3(BJ)": 0.22, "CCSD(T)": 0.05}, {"member": "e⁻ + ZrCl2Br2 → ZrCl2Br + Br⁻", "ωB97M-V": 0.85, "PBE0-D3(BJ)": 0.94, "r²SCAN-D4": 0.96, "B2GP-PLYP-D3(BJ)": 1.08, "CCSD(T)": 0.93}, {"member": "e⁻ + HfCl2Br2 → HfCl2Br + Br⁻", "ωB97M-V": 1.21, "PBE0-D3(BJ)": 1.25, "r²SCAN-D4": 1.24, "B2GP-PLYP-D3(BJ)": 1.38, "CCSD(T)": 1.24}, {"member": "e⁻ + TaCl2Br2 → TaCl2Br + Br⁻", "note": "The methods disagree on the spin of TaCl2Br: the singlet is lower in ωB97M-V, by up to 0.04 eV. The relaxed TaCl2Br is taken as the triplet in every method.", "ωB97M-V": 0.47, "PBE0-D3(BJ)": 0.56, "r²SCAN-D4": 0.58, "B2GP-PLYP-D3(BJ)": 0.69, "CCSD(T)": 0.48}, {"member": "e⁻ + MoCl2Br2 → MoCl2Br + Br⁻", "ωB97M-V": -0.6, "PBE0-D3(BJ)": -0.4, "r²SCAN-D4": -0.23, "B2GP-PLYP-D3(BJ)": -0.24, "CCSD(T)": -0.49}, {"member": "e⁻ + WCl2Br2 → WCl2Br + Br⁻", "ωB97M-V": -0.11, "PBE0-D3(BJ)": 0.01, "r²SCAN-D4": 0.13, "B2GP-PLYP-D3(BJ)": 0.17, "CCSD(T)": -0.11}, {"member": "e⁻ + RuCl2Br2 → RuCl2Br + Br⁻", "ωB97M-V": -1.43, "PBE0-D3(BJ)": -1.29, "r²SCAN-D4": -1.18, "B2GP-PLYP-D3(BJ)": -0.98, "CCSD(T)": -1.34}, {"member": "e⁻ + IrCl2Br2 → IrCl2Br + Br⁻", "note": "The methods disagree on the spin of IrCl2Br2: the quartet is lower in PBE0-D3(BJ) and r²SCAN-D4, by up to 0.22 eV. The relaxed IrCl2Br2 is taken as the doublet in every method.", "ωB97M-V": -1.65, "PBE0-D3(BJ)": -1.45, "r²SCAN-D4": -1.37, "B2GP-PLYP-D3(BJ)": -1.33, "CCSD(T)": -1.58}, {"member": "e⁻ + CCl2Br2 → CCl2Br + Br⁻", "ωB97M-V": -1.03, "PBE0-D3(BJ)": -1.12, "r²SCAN-D4": -1.24, "B2GP-PLYP-D3(BJ)": -1.03, "CCSD(T)": -1.0}, {"member": "e⁻ + SiCl2Br2 → SiCl2Br + Br⁻", "ωB97M-V": 0.62, "PBE0-D3(BJ)": 0.52, "r²SCAN-D4": 0.43, "B2GP-PLYP-D3(BJ)": 0.58, "CCSD(T)": 0.59}, {"member": "e⁻ + GeCl2Br2 → GeCl2Br + Br⁻", "ωB97M-V": -0.18, "PBE0-D3(BJ)": -0.16, "r²SCAN-D4": -0.25, "B2GP-PLYP-D3(BJ)": -0.09, "CCSD(T)": -0.09}, {"member": "e⁻ + SnCl2Br2 → SnCl2Br + Br⁻", "ωB97M-V": -0.3, "PBE0-D3(BJ)": -0.31, "r²SCAN-D4": -0.39, "B2GP-PLYP-D3(BJ)": -0.26, "CCSD(T)": -0.24}], "agreement": {"margin": 0.05, "all methods": {"on_each_member's_sign": {"agree": 10, "disagree": 2}, "on_each_pair's_order": {"agree": 58, "disagree": 6, "too_close_to_tell": 2}}, "PBE0-D3(BJ) against ωB97M-V": {"on_each_member's_sign": {"agree": 11, "disagree": 0, "too_close_to_tell": 1}, "on_each_pair's_order": {"agree": 63, "disagree": 1, "too_close_to_tell": 2}, "mean_difference": 0.0808, "mean_absolute_difference_as_percent_of_the_mean_size": 15.5, "mean_absolute_difference_in_changes_between_members_as_percent_of_their_mean_size": 12.9}, "r²SCAN-D4 against ωB97M-V": {"on_each_member's_sign": {"agree": 10, "disagree": 2}, "on_each_pair's_order": {"agree": 59, "disagree": 6, "too_close_to_tell": 1}, "mean_difference": 0.117, "mean_absolute_difference_as_percent_of_the_mean_size": 28.6, "mean_absolute_difference_in_changes_between_members_as_percent_of_their_mean_size": 26.6}, "B2GP-PLYP-D3(BJ) against ωB97M-V": {"on_each_member's_sign": {"agree": 10, "disagree": 2}, "on_each_pair's_order": {"agree": 60, "disagree": 3, "too_close_to_tell": 3}, "mean_difference": 0.227, "mean_absolute_difference_as_percent_of_the_mean_size": 31.8, "mean_absolute_difference_in_changes_between_members_as_percent_of_their_mean_size": 21.4}, "CCSD(T) against ωB97M-V": {"on_each_member's_sign": {"agree": 11, "disagree": 0, "too_close_to_tell": 1}, "on_each_pair's_order": {"agree": 62, "disagree": 3, "too_close_to_tell": 1}, "mean_difference": 0.0817, "mean_absolute_difference_as_percent_of_the_mean_size": 11.8, "mean_absolute_difference_in_changes_between_members_as_percent_of_their_mean_size": 10.3}}}, {"quantity": "the threshold at 0 K of dissociative ionisation, in eV", "methods_and_checks": ["A threshold is the least energy that an electron has to bring for the parts at rest, with no barrier or resonance calculated, and a negative one means that the step gives out energy. Single points in PySCF, in a triple-zeta basis with diffuse functions (quadruple zeta for CCSD(T)), on ωB97X-D3(BJ) structures, with a shared spin–orbit shift and, unless the value is vertical, zero-point energy. A member may never have been made. Each ion has the lowest form that any start reached. Other isomers weren't searched for, and may lie lower. The check that follows covers only the members that are marked as within it. On 16 measured thresholds of dissociative ionisation (of halomethanes, three hydrides and three carbonyls), ωB97M-V is off by a mean of 0.25 eV (2.1%), which passes the limit of 3% that was set beforehand, as do its trends."], "members": [{"member": "e⁻ + TiCl2Br2 → TiCl2Br⁺ + Br + 2 e⁻", "ωB97M-V": 11.94, "PBE0-D3(BJ)": 12.02, "r²SCAN-D4": 12.08, "B2GP-PLYP-D3(BJ)": 12.06, "CCSD(T)": 12.04}, {"member": "e⁻ + ZrCl2Br2 → ZrCl2Br⁺ + Br + 2 e⁻", "ωB97M-V": 11.92, "PBE0-D3(BJ)": 11.95, "r²SCAN-D4": 12.0, "B2GP-PLYP-D3(BJ)": 12.06, "CCSD(T)": 12.01}, {"member": "e⁻ + HfCl2Br2 → HfCl2Br⁺ + Br + 2 e⁻", "ωB97M-V": 12.16, "PBE0-D3(BJ)": 12.19, "r²SCAN-D4": 12.28, "B2GP-PLYP-D3(BJ)": 12.28, "CCSD(T)": 12.23}, {"member": "e⁻ + TaCl2Br2 → TaCl2Br⁺ + Br + 2 e⁻", "ωB97M-V": 11.16, "PBE0-D3(BJ)": 11.21, "r²SCAN-D4": 11.2, "B2GP-PLYP-D3(BJ)": 11.21, "CCSD(T)": 11.12}, {"member": "e⁻ + MoCl2Br2 → MoCl2Br⁺ + Br + 2 e⁻", "ωB97M-V": 11.63, "PBE0-D3(BJ)": 11.72, "r²SCAN-D4": 11.75, "B2GP-PLYP-D3(BJ)": 11.71, "CCSD(T)": 11.62}, {"member": "e⁻ + WCl2Br2 → WCl2Br⁺ + Br + 2 e⁻", "note": "The singlet of WCl2Br⁺ lies too close to its triplet to be sure of its spin.", "ωB97M-V": 11.34, "PBE0-D3(BJ)": 11.4, "r²SCAN-D4": 11.42, "B2GP-PLYP-D3(BJ)": 11.42, "CCSD(T)": 11.3}, {"member": "e⁻ + RuCl2Br2 → RuCl2Br⁺ + Br + 2 e⁻", "note": "The quintet of RuCl2Br⁺ lies too close to its triplet to be sure of its spin.", "ωB97M-V": 11.39, "PBE0-D3(BJ)": 11.32, "r²SCAN-D4": 11.26, "B2GP-PLYP-D3(BJ)": 11.39, "CCSD(T)": 11.3}, {"member": "e⁻ + IrCl2Br2 → IrCl2Br⁺ + Br + 2 e⁻", "note": "The methods disagree on the spin of IrCl2Br2: the quartet is lower in PBE0-D3(BJ) and r²SCAN-D4, by up to 0.22 eV. The relaxed IrCl2Br2 is taken as the doublet in every method. The methods disagree on the spin of IrCl2Br⁺: the doublet is lower in B2GP-PLYP-D3(BJ), by up to 0.04 eV. The relaxed IrCl2Br⁺ is taken as the quartet in every method.", "ωB97M-V": 11.18, "PBE0-D3(BJ)": 11.15, "r²SCAN-D4": 11.09, "B2GP-PLYP-D3(BJ)": 11.18, "CCSD(T)": 11.16}, {"member": "e⁻ + CCl2Br2 → CCl2Br⁺ + Br + 2 e⁻", "note": "It's within the check.", "ωB97M-V": 10.11, "PBE0-D3(BJ)": 10.13, "r²SCAN-D4": 10.04, "B2GP-PLYP-D3(BJ)": 10.12, "CCSD(T)": 10.24}, {"member": "e⁻ + SiCl2Br2 → SiCl2Br⁺ + Br + 2 e⁻", "ωB97M-V": 11.53, "PBE0-D3(BJ)": 11.63, "r²SCAN-D4": 11.64, "B2GP-PLYP-D3(BJ)": 11.55, "CCSD(T)": 11.59}, {"member": "e⁻ + GeCl2Br2 → GeCl2Br⁺ + Br + 2 e⁻", "ωB97M-V": 11.41, "PBE0-D3(BJ)": 11.49, "r²SCAN-D4": 11.53, "B2GP-PLYP-D3(BJ)": 11.46, "CCSD(T)": 11.47}, {"member": "e⁻ + SnCl2Br2 → SnCl2Br⁺ + Br + 2 e⁻", "ωB97M-V": 11.45, "PBE0-D3(BJ)": 11.49, "r²SCAN-D4": 11.56, "B2GP-PLYP-D3(BJ)": 11.49, "CCSD(T)": 11.51}], "agreement": {"margin": 0.05, "all methods": {"on_each_member's_sign": {"agree": 12, "disagree": 0}, "on_each_pair's_order": {"agree": 59, "disagree": 0, "too_close_to_tell": 7}}, "PBE0-D3(BJ) against ωB97M-V": {"on_each_member's_sign": {"agree": 12, "disagree": 0}, "on_each_pair's_order": {"agree": 61, "disagree": 0, "too_close_to_tell": 5}, "mean_difference": 0.04, "mean_absolute_difference_as_percent_of_the_mean_size": 0.5, "mean_absolute_difference_in_changes_between_members_as_percent_of_their_mean_size": 10.1}, "r²SCAN-D4 against ωB97M-V": {"on_each_member's_sign": {"agree": 12, "disagree": 0}, "on_each_pair's_order": {"agree": 61, "disagree": 0, "too_close_to_tell": 5}, "mean_difference": 0.0525, "mean_absolute_difference_as_percent_of_the_mean_size": 0.9, "mean_absolute_difference_in_changes_between_members_as_percent_of_their_mean_size": 18.3}, "B2GP-PLYP-D3(BJ) against ωB97M-V": {"on_each_member's_sign": {"agree": 12, "disagree": 0}, "on_each_pair's_order": {"agree": 60, "disagree": 0, "too_close_to_tell": 6}, "mean_difference": 0.0592, "mean_absolute_difference_as_percent_of_the_mean_size": 0.5, "mean_absolute_difference_in_changes_between_members_as_percent_of_their_mean_size": 10.4}, "CCSD(T) against ωB97M-V": {"on_each_member's_sign": {"agree": 12, "disagree": 0}, "on_each_pair's_order": {"agree": 60, "disagree": 0, "too_close_to_tell": 6}, "mean_difference": 0.0308, "mean_absolute_difference_as_percent_of_the_mean_size": 0.6, "mean_absolute_difference_in_changes_between_members_as_percent_of_their_mean_size": 14.3}}}, {"quantity": "the threshold at 0 K of dissociative attachment, with the electron on what remains, in eV", "methods_and_checks": ["A threshold is the least energy that an electron has to bring for the parts at rest, with no barrier or resonance calculated, and a negative one means that the step gives out energy. Single points in PySCF, in a triple-zeta basis with diffuse functions (quadruple zeta for CCSD(T)), on ωB97X-D3(BJ) structures, with a shared spin–orbit shift and, unless the value is vertical, zero-point energy. A member may never have been made. Each ion has the lowest form that any start reached. Other isomers weren't searched for, and may lie lower. Thresholds of attachment aren't checked against measurements."], "members": [{"member": "e⁻ + TiCl2Br2 → TiCl2Br⁻ + Br", "note": "ωB97M-V is 0.70 eV from CCSD(T) for this value, so the main value is unsure. CCSD(T) is unsure, since its triples move it by 1.09 eV for this value.", "ωB97M-V": 0.56, "PBE0-D3(BJ)": 1.03, "r²SCAN-D4": 1.6, "B2GP-PLYP-D3(BJ)": 1.38, "CCSD(T)": 1.26}, {"member": "e⁻ + ZrCl2Br2 → ZrCl2Br⁻ + Br", "note": "The methods disagree on the spin of ZrCl2Br⁻: the triplet is lower in PBE0-D3(BJ) and r²SCAN-D4, by up to 0.07 eV. The relaxed ZrCl2Br⁻ is taken as the singlet in every method. In ωB97M-V, ZrCl2Br⁻ is a mixture of spins (⟨S²⟩ is 0.33, against 0.00 for a pure singlet), and no energy is corrected for that.", "ωB97M-V": 2.62, "PBE0-D3(BJ)": 2.87, "r²SCAN-D4": 2.95, "B2GP-PLYP-D3(BJ)": 2.99, "CCSD(T)": 2.76}, {"member": "e⁻ + HfCl2Br2 → HfCl2Br⁻ + Br", "ωB97M-V": 3.09, "PBE0-D3(BJ)": 3.3, "r²SCAN-D4": 3.46, "B2GP-PLYP-D3(BJ)": 3.27, "CCSD(T)": 3.04}, {"member": "e⁻ + TaCl2Br2 → TaCl2Br⁻ + Br", "ωB97M-V": 2.17, "PBE0-D3(BJ)": 2.28, "r²SCAN-D4": 2.44, "B2GP-PLYP-D3(BJ)": 2.49, "CCSD(T)": 2.21}, {"member": "e⁻ + MoCl2Br2 → MoCl2Br⁻ + Br", "note": "CCSD(T) is unsure, since its triples move it by 0.63 eV for this value.", "ωB97M-V": 0.01, "PBE0-D3(BJ)": 0.38, "r²SCAN-D4": 0.71, "B2GP-PLYP-D3(BJ)": 0.53, "CCSD(T)": 0.19}, {"member": "e⁻ + WCl2Br2 → WCl2Br⁻ + Br", "ωB97M-V": 1.17, "PBE0-D3(BJ)": 1.4, "r²SCAN-D4": 1.64, "B2GP-PLYP-D3(BJ)": 1.58, "CCSD(T)": 1.21}, {"member": "e⁻ + RuCl2Br2 → RuCl2Br⁻ + Br", "note": "CCSD(T) is unsure, since its triples move it by 0.86 eV for this value.", "ωB97M-V": -2.05, "PBE0-D3(BJ)": -1.6, "r²SCAN-D4": -1.22, "B2GP-PLYP-D3(BJ)": -1.37, "CCSD(T)": -1.87}, {"member": "e⁻ + IrCl2Br2 → IrCl2Br⁻ + Br", "note": "The methods disagree on the spin of IrCl2Br2: the quartet is lower in PBE0-D3(BJ) and r²SCAN-D4, by up to 0.22 eV. The relaxed IrCl2Br2 is taken as the doublet in every method. The quartet of IrCl2Br⁻ lies too close to its doublet to be sure of its spin.", "ωB97M-V": -1.95, "PBE0-D3(BJ)": -1.44, "r²SCAN-D4": -1.13, "B2GP-PLYP-D3(BJ)": -1.43, "CCSD(T)": -1.76}, {"member": "e⁻ + CCl2Br2 → CCl2Br⁻ + Br", "ωB97M-V": 0.1, "PBE0-D3(BJ)": 0.2, "r²SCAN-D4": 0.05, "B2GP-PLYP-D3(BJ)": 0.16, "CCSD(T)": 0.07}, {"member": "e⁻ + SiCl2Br2 → SiCl2Br⁻ + Br", "ωB97M-V": 0.76, "PBE0-D3(BJ)": 0.91, "r²SCAN-D4": 0.99, "B2GP-PLYP-D3(BJ)": 0.89, "CCSD(T)": 0.86}, {"member": "e⁻ + GeCl2Br2 → GeCl2Br⁻ + Br", "ωB97M-V": -0.82, "PBE0-D3(BJ)": -0.64, "r²SCAN-D4": -0.64, "B2GP-PLYP-D3(BJ)": -0.66, "CCSD(T)": -0.68}, {"member": "e⁻ + SnCl2Br2 → SnCl2Br⁻ + Br", "ωB97M-V": -1.13, "PBE0-D3(BJ)": -1.01, "r²SCAN-D4": -1.01, "B2GP-PLYP-D3(BJ)": -1.12, "CCSD(T)": -1.08}], "agreement": {"margin": 0.05, "all methods": {"on_each_member's_sign": {"agree": 10, "disagree": 0, "too_close_to_tell": 2}, "on_each_pair's_order": {"agree": 62, "disagree": 3, "too_close_to_tell": 1}}, "PBE0-D3(BJ) against ωB97M-V": {"on_each_member's_sign": {"agree": 11, "disagree": 0, "too_close_to_tell": 1}, "on_each_pair's_order": {"agree": 64, "disagree": 2}, "mean_difference": 0.262, "mean_absolute_difference_as_percent_of_the_mean_size": 19.2, "mean_absolute_difference_in_changes_between_members_as_percent_of_their_mean_size": 8.5}, "r²SCAN-D4 against ωB97M-V": {"on_each_member's_sign": {"agree": 10, "disagree": 0, "too_close_to_tell": 2}, "on_each_pair's_order": {"agree": 63, "disagree": 2, "too_close_to_tell": 1}, "mean_difference": 0.442, "mean_absolute_difference_as_percent_of_the_mean_size": 32.9, "mean_absolute_difference_in_changes_between_members_as_percent_of_their_mean_size": 19.4}, "B2GP-PLYP-D3(BJ) against ωB97M-V": {"on_each_member's_sign": {"agree": 11, "disagree": 0, "too_close_to_tell": 1}, "on_each_pair's_order": {"agree": 63, "disagree": 3}, "mean_difference": 0.348, "mean_absolute_difference_as_percent_of_the_mean_size": 25.4, "mean_absolute_difference_in_changes_between_members_as_percent_of_their_mean_size": 14.8}, "CCSD(T) against ωB97M-V": {"on_each_member's_sign": {"agree": 11, "disagree": 0, "too_close_to_tell": 1}, "on_each_pair's_order": {"agree": 63, "disagree": 2, "too_close_to_tell": 1}, "mean_difference": 0.14, "mean_absolute_difference_as_percent_of_the_mean_size": 11.2, "mean_absolute_difference_in_changes_between_members_as_percent_of_their_mean_size": 9.2}}}]}